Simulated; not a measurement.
{"material": "amorphous Ge₁₁Se₈₉", "nominal_atomic_percent": {"Ge": 11.0, "Se": 89.0}, "how_its_cells_were_made": "A learned potential (a NEP) cooled 6 melts of about 100 atoms (starting temperature 1200 K) at 0.7 K/ps, under 0.3 GPa, and another, PET-MAD, annealed them. VASP, in r²SCAN+rVV10 without spin, then relaxed each glass's atoms and volume at 0 K. The melts were cooled under a load, which was chosen to bring six trial glasses near their measured densities. So fast a quench leaves more disorder than a real glass has, and the composition may really crystallise or unmix.", "cell": "Number 4 of 6. One cell's values scatter about the glass's.", "atoms_in_the_cell": {"Ge": 11, "Se": 89}, "structure": {"method": "A learned potential's quench, last relaxed in r²SCAN+rVV10 by our DFT code.", "cubic_cell_side_angstrom": 14.543, "positions_angstrom": {"Ge": [[0.55, 5.77, 9.62], [1.77, 11.01, 6.58], [6.66, 4.2, 9.24], [14.3, 13.76, 7.28], [8.76, 10.45, 10.47], [6.77, 0.69, 9.87], [6.06, 2.42, 3.05], [3.47, 5.35, 10.64], [14.15, 8.79, 0.36], [4.91, 0.1, 0.68], [7.97, 12.44, 8.28]], "Se": [[7.87, 1.05, 2.37], [13.07, 14.18, 12.31], [1.69, 12.44, 10.67], [10.41, 4.75, 5.49], [2.3, 10.28, 10.07], [9.75, 12.59, 2.16], [6.25, 8.19, 5.5], [5.8, 1.38, 13.4], [9.38, 6.41, 1.18], [7.02, 5.0, 6.99], [5.73, 10.22, 1.22], [4.35, 3.93, 5.71], [2.8, 5.86, 14.1], [11.85, 12.58, 3.2], [0.24, 13.84, 4.93], [0.0, 5.89, 1.99], [14.13, 13.85, 1.39], [9.25, 12.78, 10.26], [11.79, 6.87, 8.0], [0.26, 1.13, 11.8], [7.61, 4.25, 13.46], [5.96, 4.78, 0.54], [13.53, 7.83, 12.83], [11.1, 4.69, 1.33], [4.29, 10.47, 3.07], [5.57, 6.22, 9.87], [11.47, 9.21, 5.24], [0.98, 9.38, 4.99], [9.99, 1.64, 13.7], [4.36, 11.65, 12.96], [12.27, 8.76, 1.85], [2.0, 7.19, 10.86], [1.33, 0.65, 0.37], [11.35, 9.11, 7.62], [2.77, 7.88, 4.83], [11.79, 3.56, 7.05], [8.76, 1.64, 8.91], [8.06, 7.77, 4.01], [14.01, 5.48, 13.04], [13.22, 4.99, 10.91], [7.46, 9.7, 12.28], [13.8, 3.04, 6.1], [9.12, 13.33, 6.4], [2.24, 3.27, 4.68], [5.87, 7.92, 0.74], [10.76, 10.59, 14.16], [6.91, 4.63, 2.68], [13.74, 2.8, 2.63], [13.05, 7.06, 3.38], [6.57, 13.66, 2.08], [3.53, 10.35, 8.04], [8.42, 3.57, 5.71], [11.11, 0.86, 11.82], [8.74, 3.61, 10.23], [0.54, 11.81, 1.83], [10.26, 12.94, 14.46], [3.67, 4.15, 12.67], [14.16, 6.85, 7.67], [1.35, 0.67, 8.26], [5.13, 2.42, 9.64], [0.88, 4.99, 5.65], [5.7, 10.41, 4.95], [3.75, 13.3, 11.45], [11.59, 1.88, 3.01], [5.3, 9.96, 11.38], [5.93, 13.62, 8.32], [14.28, 1.78, 9.56], [5.54, 1.94, 5.36], [1.4, 7.75, 1.52], [4.19, 7.69, 13.58], [2.43, 13.07, 5.55], [7.11, 14.41, 12.1], [11.77, 0.06, 4.47], [10.8, 9.21, 10.75], [11.95, 10.71, 12.15], [4.04, 1.98, 1.9], [9.88, 7.23, 13.65], [9.39, 9.68, 4.3], [2.67, 6.48, 6.68], [11.23, 3.73, 13.81], [11.22, 12.46, 6.93], [14.33, 11.43, 7.78], [12.18, 14.28, 8.23], [7.98, 6.3, 12.44], [3.26, 13.06, 0.62], [14.13, 2.34, 0.35], [0.48, 10.85, 14.19], [7.71, 10.09, 8.36], [2.23, 4.17, 8.96]]}}, "density": {"method": "The volume that VASP's r²SCAN+rVV10 gave after the learned potential's quench.", "known_error": "It was about 4% under the measured density in 32 chalcogenide glasses and films.", "g_per_cm3": 4.23}, "thermal_conductivity": {"method": "Calculated by the harmonic theory of Allen and Feldman, in r²SCAN+rVV10 without spin, by our plane-wave PAW DFT code. That relaxed the cell's atoms again at its volume, to 0.003 eV/Å, and found its force constants by perturbation theory, at 300 eV and Γ. They were interpolated to 4×4×4 wavevectors. The long-ranged forces of the Born charges are left out in this cell, where the filled and empty levels at that k-point, which may be a defect's, lie within 0.5 eV, and the levels there are smeared by 0.05 eV. A mode's diffusivity sums its couplings to the others by the heat flux, and we gave that sum's delta function a Gaussian's standard deviation of 0.36 meV, which is four spacings of the lower half of the modes. The modes have Bose–Einstein statistics, and the structure is frozen at every temperature. Anharmonicity, the long free paths of sound waves, any electrons' heat and a film's interfaces are left out.", "known_error": "It usually reads low, and it failed its check on changes. For about 35 chalcogenide glasses and films at room temperature, it gave a median of about 0.75 of the measured value, and 0.6 to 1.15 for eight in ten. Most bulk selenides read about 0.7, as did Ge₂Sb₂Te₅, the best-measured film, while one laboratory's films and two Te-rich glasses mostly read high. It followed the changes among bulk Ge–Ga–Se glasses, but among like tellurides it did worse than assuming none. Other temperatures are unchecked, and many such glasses soften or crystallise below 600 K.", "at_300_k_w_per_m_k": 0.131, "along_x_y_and_z_at_300_k_w_per_m_k": [0.141, 0.123, 0.128], "by_temperature_w_per_m_k": {"100 K": 0.12, "150 K": 0.126, "200 K": 0.129, "250 K": 0.13, "300 K": 0.131, "400 K": 0.131, "500 K": 0.132, "600 K": 0.132}}, "run_times": ["r²SCAN+rVV10 relaxation, perturbation theory and Allen–Feldman sums in our DFT code (100 atoms): 1,209 s on 16 vCPUs (AMD EPYC)."]}